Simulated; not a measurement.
{"formula": "BaPdGaAl", "space_group": "R3m", "property": "plasma frequency and Fermi velocity", "method": {"name": "r²SCAN", "program": "The DFT code and BoltzTraP2 26.3.1", "known_error": "In our tests on 28 metals, its plasma frequencies missed the measured ones by 13% in the median and were mostly too high, most of all in the magnets Fe and FeSn, at 1.7 and 2.6 times the measured."}, "notes": ["BoltzTraP2 interpolated the bands from 264 irreducible k-points. The sums over the Fermi surface are at 300 K, without spin–orbit coupling. The plasma frequency is Drude's, unscreened. All electrons are taken to have one mean free path λ, which isn't calculated. Correlations that make electrons heavier are left out.", "These are the figures of the magnetic order that is given, and can change much with that order."], "caution": "The crystal's structure or ground state is in some doubt; see the notes after the results.", "structure": {"cell": {"a": 4.352, "c": 18.241}, "sites": [["Ba", "3a", 0, 0, 0], ["Pd", "3a", 0, 0, 0.4964], ["Ga", "3a", 0, 0, 0.1979], ["Al", "3a", 0, 0, 0.8059]], "relaxed_in": "r²SCAN", "starting_structure": "a calculated one from the Alexandria database"}, "values": {"plasma_frequency_eV": 4.56, "rms_fermi_velocity_1e5_m_per_s": 5.71, "resistivity_times_mean_free_path_1e-16_ohm_m2": 15.5, "lowest_plasma_frequency_eV": 2.57, "highest_plasma_frequency_eV": 5.28, "resistivity_times_mean_free_path_along_best_axis_1e-16_ohm_m2": 12.4, "resistivity_times_mean_free_path_along_worst_axis_1e-16_ohm_m2": 31.2, "spin_polarisation_of_current_percent": 5}, "ground_state": {"method": "r²SCAN", "program": "dft", "energy_above_hull_meV_per_atom": 93, "magnetic_order": "ferromagnetic", "kind_of_order_is_decided_in_this_method": false}, "notes_on_the_results": {"notes": ["The plasma frequency is 5.28 eV in the ab plane and 2.57 along c, with a root mean square of 4.56.", "The resistivity times λ is 12.4 × 10⁻¹⁶ Ω m² in the ab plane and 31.2 along c, with a harmonic mean of 15.5.", "The mean plasma frequency is 3.30 eV for the majority spin and 3.14 eV for the minority spin, which add in squares. In these sums the two spins have 0.41 and 0.20 states per eV and atom, with root-mean-square velocities of 5.03 and 6.91 × 10⁵ m/s. With one relaxation time, the current's spin polarisation is 5%, in favour of the majority spin.", "The remaining notes are on the crystal's structure and ground state.", "The magnetic order is undecided, since a rougher run with opposed spins, which are slight within the atomic spheres, ended near or below parallel spins and wasn't followed up. DFT often gives a metal weak moments that the real one lacks, so this one's may not be real."]}, "run_times": {"this_property": ["r²SCAN single point with band energies, 3 runs (4 atoms, 2,560 k-points, spin-polarised): from 26 s (bands at 98 k-points) to 43 s (bands at 320 k-points) on 16 vCPUs (Intel Xeon), summing to 99 s.", "BoltzTraP2, band interpolation and Boltzmann transport, 2 runs (4 atoms, 7 bands): 14 s (98 irreducible k-points) and 15 s (264 irreducible k-points) on 4 vCPUs (AMD EPYC).", "Together these used 28 vCPU-minutes."]}}